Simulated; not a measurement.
{"formula": "InGaAsP", "space_group": "R3m", "property": "band gap under pressure", "method": {"name": "r²SCAN+rVV10, from cells of slightly less and more volume with the shape and atoms relaxed, at 0 K", "program": "dft", "known_error": "In our tests of r²SCAN on nine mostly stiff crystals without moments, the gap's dE/d ln V was on average 1.0 eV from the measured one and its dE/dP 7 meV per GPa, though a soft crystal's error per GPa can be many times that."}, "caution": "The crystal's structure or ground state is in some doubt; see the notes after the results.", "values": {"gap_slope_with_pressure_meV_per_GPa": 61.8, "gap_slope_with_log_volume_eV": -4.35, "least_direct_gap_slope_with_log_volume_eV": -4.35, "hydrostatic_bulk_modulus_GPa": 70.3}, "structure": {"cell": {"a": 4.065, "c": 20.116}, "sites": [["In", "3a", 0, 0, 0], ["Ga", "3a", 0, 0, 0.4948], ["As", "3a", 0, 0, 0.6158], ["P", "3a", 0, 0, 0.1266]], "relaxed_in": "r²SCAN+rVV10", "starting_structure": "a calculated one from the Alexandria database"}, "ground_state": {"method": "r²SCAN+rVV10", "program": "dft", "energy_above_hull_meV_per_atom": 88, "band_gap_eV": 0.35, "magnetic_order": "none"}, "notes_on_the_results": {"notes": ["With 1% less and more volume (steps of 0.01 in ln V), and the shape and atoms relaxed, the pressure changes by +0.72 and −0.69 GPa, which is a bulk modulus of 70.3 GPa. Each 1% of volume changes a by 0.36% and c by 0.29%.", "The r²SCAN+rVV10 gap changes by +44 meV when squeezed and by −43 meV when stretched, so dE/d ln V is −4.35 eV and dE/dP is 61.8 meV per GPa.", "The gap stays direct, so the least direct gap has nearly the same slope.", "The remaining notes are on the crystal's structure and ground state.", "In r²SCAN+rVV10, a gap as narrow as this crystal's is often half the real one, or less."]}, "run_times": {"this_property": ["r²SCAN+rVV10 relaxation in a fixed cell, 5 runs (4 atoms, 500 k-points): from 11 s (1 step) to 23 s (4 steps) on 4 vCPUs (AMD EPYC), summing to 89 s.", "r²SCAN+rVV10 single point with band energies, 3 runs (4 atoms, 256 k-points, bands at 39 k-points): 11 to 12 s each on 4 vCPUs (AMD EPYC), summing to 34 s.", "Together these used 8.2 vCPU-minutes."]}}